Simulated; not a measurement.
{"fragment": "Ru(CH3)Cp(CO)2", "formula": "RuC8H8O2", "covered_by": "CO*, 12 in the cell, or 7.5 a nm²", "abbreviations": {"Cp": "cyclopentadienyl, C5H5"}, "face": "Ru(0001)", "about": "Part of a network of reactions for the thermal atomic layer deposition of Ru on itself. The slab was cut from the crystal at rev-vdW-DF2's lattice (a = 2.711, c = 4.276 Å), and is 6.4 Å thick, with its lowest 50% of atoms held. In rev-vdW-DF2's tests of this slab with Cl, CO and an adatom, a finer k-mesh than the energies' moved an energy of adsorption by up to 0.01 eV (0.5%), a wider cell (where the site was the same) by 0.01 eV (0.6%), and more held layers by 0.07 eV (3.3%), where the percentages are of those energies' mean size.", "method": "Plane-wave PAW DFT in our DFT code. rev-vdW-DF2 made the structures and vibrations, from starts that learned potentials proposed, and r²SCAN+rVV10, optB88-vdW and RPBE are single points on those structures. optB88-vdW is close kin to rev-vdW-DF2, so their agreement shows little. RPBE has no dispersion, so it binds large fragments too weakly, to the slab and to each other. A star marks what is adsorbed. Energies are electronic, with no zero-point energy unless they say so. PET-MAD ran with D3 dispersion. The slab is Ru100, with its lowest 50 atoms held, in a cell of 1.59 nm² by 30 Å, with a dipole correction. Its k-mesh is 2×2 shifted for structures and 3×3 shifted for energies, which are extrapolated from a Gaussian smearing of 0.2 eV. Each energy had a search for lower electronic states. rev-vdW-DF2's also tested for a magnet, and the other methods have spin only where it found one. In a bond or a structure the slab's atoms are marked (s) and the layer's (l), and z is from the slab's highest atom under the layer alone. Atoms count as bonded within 1.22 times the sum of their covalent radii plus 0.1 Å, and hollows of different stacking aren't told apart. Wavenumbers are with the slab held still, so by the reduced mass the stretch of a bond to one of its atoms is too low, by up to about half where that atom is much the lighter. The layer is held still too, so the stretch of a heavy atom's bond to one of its light atoms can be several times too low. The layer's copies are spectators, and whatever the equation names is added to them. Every structure has that same count, which stay whole on the slab but are arranged anew, and its energy is taken against the layer alone, as its own search arranged it, which needn't be the lowest way. What is added can squeeze the spectators into the rest of a small cell, which can cost more than on a wide face at this coverage. Only a metal atom that is added, bare or in a complex, may bond to spectators, and not if one of its ligands is their like. Any other bond to one counts as another species, and so as another step. Whether such a layer would form, or last at a process's temperature, isn't tested here.", "the_layer_alone_in_rev-vdW-DF2": {"copies_by_their_bonds": {"C to 1 Ru": 9, "C to 3 Ru": 3}}, "known_errors": ["Against 9 binding energies of H, O and small molecules on Ru, Rh and Ir, derived from measurements, the mean absolute error was 0.33 eV (29% of the mean size) in rev-vdW-DF2, 0.49 (43%) in r²SCAN+rVV10, 0.33 (29%) in optB88-vdW and 0.29 (25%) in RPBE. In rev-vdW-DF2, all of them were too strong. RPBE's error is mostly that of NH₃ and two alkanes, which it binds too weakly or not at all. In rev-vdW-DF2, 7 differences between them of over 0.2 eV (0.61 on average) were 25% off, and 100% had the right sign. So rev-vdW-DF2 missed our pass mark (0.2 eV and 25%, with differences under 50% off and 85% right in sign). Trends between faces are barely tested. No measured case had a halogen, a precursor or a large ligand, or was on Mo or a compound.", "In all 26 whole reactions that were checked against tabulated enthalpies (of metal halides, carbonyls and RuO₄), all four methods put the way from the gaseous precursor to the film too far uphill, by a mean 1.6 to 1.9 eV a molecule (47% to 57% of the mean size). Their spread doesn't show this error, and how it's shared among the steps is unknown.", "That check is of clean faces. Among spectators only two values were checked, water's binding among O on Ru and CO's barrier to burning among O on Rh (with 0.44 of a layer, against the measured 0.5), and the mean absolute error was 0.18 eV (20% of the mean size) in rev-vdW-DF2, 0.33 (37%) in r²SCAN+rVV10, 0.18 (21%) in optB88-vdW and 0.27 (30%) in RPBE. These are too few for a pass.", "A lower arrangement may exist. A fragment that is no step's reactant has seldom had such a start.", "Of 161 random states and tops on covered faces, a search twice as long from another seed found one lower by over 0.1 eV for 29 (18%), by 1.12 eV at most, and only a higher one for 25. It found one for 1 of the 2 that had none.", "In 14 random cases with no spin in the narrower cells, VASP's r²SCAN+rVV10 gave the saddles' heights over their two ends within 0.008 eV of this program's on average (1.0% of their mean size), and 0.04 eV at worst."], "search": "The learned potential PET-MAD relaxed 56 starts, and then 32 changes to the lowest. The starts brought the free molecule down onto the layer or into a hole in it, or took its poses from the clean face, so a lower form may lie behind a barrier. Another learned potential relaxed the lowest again. DFT relaxed 5 of the proposed structures.", "reaction": "Ru(CH3)Cp(CO)2(g) → Ru(CH3)Cp(CO)2*", "its_energy_eV": {"covered": {"rev-vdW-DF2": -2.54, "r²SCAN+rVV10": -2.97, "optB88-vdW": -2.23, "RPBE": 1.4, "range": "4.37 eV, 191% of their mean size (0.74 eV without RPBE)", "signs": "differ, but only by RPBE's"}, "clean": {"rev-vdW-DF2": -2.83, "r²SCAN+rVV10": -3.33, "optB88-vdW": -2.64, "RPBE": -0.42}}, "rise_from_the_clean_face_eV": {"rev-vdW-DF2": 0.28, "r²SCAN+rVV10": 0.36, "optB88-vdW": 0.42, "RPBE": 1.82, "range": "1.54 eV, 214% of their mean size (0.14 eV without RPBE)", "signs": "agree"}, "entrance": "PET-MAD pressed the molecule through the layer onto the slab and lifted it off in several ways, and DFT relaxed only the highest point of the lowest one or two, with the height of its centre held and springs that keep its bonds from stretching far, which can raise it. A point whose layer then moved by over 0.8 Å is passed over, so the easiest way in may be lower. It lay 4.6 Å from the slab, and at 0.04 eV against the free molecule in rev-vdW-DF2. So no clear barrier over the gas was seen, but the potential may hide one further in. The layer moved by up to 0.4 Å in that relaxation, so a point further in may lie higher.", "in_rev-vdW-DF2": {"bonded": "Ru to 3 Ru; C to 3 Ru (×2); O to 1 Ru (×2)", "bonded_on_the_clean_face": "Ru to 3 Ru; C to 3 Ru (×2); O to 1 Ru (×2)", "bonds_to_the_slab_Å": {"Ru1–Ru(s)": [2.78, 2.82, 2.95], "C16–Ru(s)": [2.1, 2.24, 2.45], "O17–Ru(s)": [2.16], "C18–Ru(s)": [2.12, 2.24, 2.31], "O19–Ru(s)": [2.15]}, "own_bonds_Å": {"Ru1–C2": 2.2, "Ru1–C6": 2.36, "Ru1–C8": 2.33, "C6–C8": 1.43, "Ru1–C10": 2.24, "C8–C10": 1.42, "Ru1–C12": 2.23, "C10–C12": 1.45, "Ru1–C14": 2.33, "C6–C14": 1.43, "C12–C14": 1.42, "Ru1–C16": 1.97, "C16–O17": 1.25, "Ru1–C18": 1.99, "C18–O19": 1.25}, "bader_charge_e": -0.51, "bader_charges_e": {"Ru1": 0.7, "C2": -0.13, "C6": -0.1, "C8": -0.07, "C10": -0.08, "C12": -0.08, "C14": -0.07, "C16": 0.43, "O17": -1.05, "C18": 0.39, "O19": -1.04}, "work_function_eV": {"the_layer_alone": 6.45, "with_it": 5.69}, "wavenumbers_cm-1": "55 73 87 89 100 137 157 183 194 255 266 283 299 304 316 341 357 372 419 438 463 489 559 573 594 797 811 815 820 831 840 853 913 919 986 987 1042 1051 1110 1199 1235 1335 1345 1399 1401 1411 1423 1430 1449 2982 3042 3077 3103 3148 3152 3159 3166", "to_the_nearest_spectators_Å": ["H15–O(l) 2.51", "H9–O(l) 2.62", "H7–C(l) 2.63"], "structure_Å": "Ru1 0.00 0.00 2.32; C2 1.64 1.03 3.38; H3 1.18 1.72 4.09; H4 2.25 1.60 2.68; H5 2.25 0.26 3.88; C6 -1.91 -1.28 2.87; H7 -2.64 -1.79 2.24; C8 -0.76 -1.88 3.47; H9 -0.40 -2.89 3.27; C10 -0.18 -0.94 4.35; H11 0.70 -1.10 4.97; C12 -0.98 0.26 4.31; H13 -0.83 1.16 4.90; C14 -2.06 0.04 3.41; H15 -2.85 0.75 3.17; C16 -0.07 1.81 1.53; O17 0.00 2.96 2.00; C18 1.58 -0.89 1.50; O19 2.61 -1.41 1.98; Ru(s) 0.26 -1.51 -0.04; Ru(s) -1.13 0.91 -0.04; Ru(s) 1.62 0.89 0.02; Ru(s) 0.28 3.27 -0.13; Ru(s) 3.01 -1.45 -0.13; O(l) -5.21 0.09 2.65; O(l) -2.34 -4.51 2.63; C(l) -4.89 -2.89 1.46"}, "doubts": ["Some of these results are doubtful; see the notes after them."], "notes_on_the_results": {"doubts": ["On PET-MAD 16 of 112 starts of Ru(CH3)Cp(CO)2* on the clean face broke up, so it may split as it lands. Its state is only the lowest that stayed whole."]}, "run_times": ["a search for a fragment's layers with the learned potential PET-MAD (162 atoms): 6,387 s on 16 vCPUs (Intel Xeon).", "anneals by molecular dynamics, and relaxations with a learned potential, and not DFT (124 atoms): 108 s on one shared H100.", "relaxations with a learned potential, and not DFT, 2 runs (124 to 143 atoms): 2 s each on one shared H100.", "rev-vdW-DF2 relaxation of a slab in our DFT code, 9 runs (124 to 143 atoms): 232 to 6,030 s each on 16 vCPUs (AMD EPYC, Intel Xeon).", "rev-vdW-DF2 single point on a slab in our DFT code, with a search for lower electronic states, 2 runs (124 atoms): 280 to 3,045 s each on 16 vCPUs (Intel Xeon).", "a search for a fragment's poses with the learned potential PET-MAD (119 atoms): 1,992 s on 16 vCPUs (Intel Xeon).", "a search for a fragment's poses among spectators with the learned potential PET-MAD (143 atoms): 1,389 s on 16 vCPUs (AMD EPYC).", "a run of our DFT code that needed more memory, 3 runs (124 to 143 atoms): 270 to 525 s each on 16 vCPUs (AMD EPYC, Intel Xeon).", "rev-vdW-DF2 single point on a slab in our DFT code, with a search for lower electronic states, 3 runs (124 to 143 atoms): 513 to 838 s each on 32 vCPUs (AMD EPYC, Intel Xeon).", "r²SCAN+rVV10 single point on a slab in our DFT code, with a search for lower electronic states, 3 runs (124 to 143 atoms): 465 to 1,210 s each on 16 vCPUs (AMD EPYC, Intel Xeon).", "optB88-vdW single point on a slab in our DFT code, with a search for lower electronic states, 3 runs (124 to 143 atoms): 243 to 314 s each on 16 vCPUs (Intel Xeon).", "RPBE single point on a slab in our DFT code, with a search for lower electronic states, 3 runs (124 to 143 atoms): 110 to 634 s each on 16 vCPUs (AMD EPYC, Intel Xeon).", "rev-vdW-DF2 force constants of an adsorbate by finite differences in our DFT code, 4 runs (143 atoms): 1,545 to 3,848 s each on 16 vCPUs (AMD EPYC, Intel Xeon).", "rev-vdW-DF2 relaxation with a molecule's height held in our DFT code, with the learned potential PET-MAD choosing the steps, 2 runs (143 atoms): 1,070 to 1,662 s each on 16 vCPUs (Intel Xeon)."]}